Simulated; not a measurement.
{"formula": "Ca2Zn3GaAl4", "space_group": "P-4m2", "property": "electric field gradients and quadrupole couplings", "method": {"name": "r²SCAN", "program": "dft", "known_error": "In our tests on 74 crystals, 83 quadrupole couplings of various elements lay typically 10% from the measured ones, and within 25% four times in five, though small ones can be far off."}, "notes": ["The gradients are for atoms at rest. Vzz is the tensor's principal value of largest size. A coupling is the size of eQVzz/h, for the isotope's tabulated quadrupole moment Q (Stone, IAEA, INDC(NDS)-0833, 2021). A site's number counts its element's sites in the structure's order."], "caution": "Some of these results are doubtful; see the notes after them.", "structure": {"cell": {"a": 4.153, "c": 11.208}, "sites": [["Ca", "2g", 0, 0.5, 0.2522], ["Zn", "1a", 0, 0, 0], ["Zn", "2g", 0, 0.5, 0.6391], ["Ga", "1b", 0.5, 0.5, 0], ["Al", "1c", 0.5, 0.5, 0.5], ["Al", "1d", 0, 0, 0.5], ["Al", "2g", 0, 0.5, 0.8611]], "relaxed_in": "r²SCAN", "starting_structure": "a calculated one from the Alexandria database"}, "values": {"sites": {"Ca": {"Vzz_1e21_V_per_m2": 1.21, "asymmetry": 0.34, "isotope": "43Ca", "quadrupole_coupling_size_MHz": 1.2, "highest_NQR_line_MHz": 0.254}, "Zn1": {"Vzz_1e21_V_per_m2": -3.79, "asymmetry": 0.0, "isotope": "67Zn", "quadrupole_coupling_size_MHz": 11.2, "highest_NQR_line_MHz": 3.36}, "Zn2": {"Vzz_1e21_V_per_m2": -3.07, "asymmetry": 0.05, "isotope": "67Zn", "quadrupole_coupling_size_MHz": 9.06, "highest_NQR_line_MHz": 2.72}, "Ga": {"Vzz_1e21_V_per_m2": -4.6, "asymmetry": 0.0, "isotope": "69Ga", "quadrupole_coupling_size_MHz": 19.0, "highest_NQR_line_MHz": 9.5}, "Al1": {"Vzz_1e21_V_per_m2": -1.14, "asymmetry": 0.0, "Vzz_axis": "along c", "isotope": "27Al", "quadrupole_coupling_size_MHz": 4.05, "highest_NQR_line_MHz": 1.22}, "Al2": {"Vzz_1e21_V_per_m2": -1.23, "asymmetry": 0.0, "Vzz_axis": "along c", "isotope": "27Al", "quadrupole_coupling_size_MHz": 4.35, "highest_NQR_line_MHz": 1.3}, "Al3": {"Vzz_1e21_V_per_m2": -1.6, "asymmetry": 0.09, "Vzz_axis": "along c (towards a neighbouring Zn)", "isotope": "27Al", "quadrupole_coupling_size_MHz": 5.66, "highest_NQR_line_MHz": 1.7}}}, "ground_state": {"method": "r²SCAN", "program": "dft", "energy_above_hull_meV_per_atom": 49, "magnetic_order": "none"}, "notes_on_the_results": {"notes": ["By Löwdin's projections, Al1's p orbital along the axis of Vzz holds 1.07 electrons, and the two across it 0.82 each on average; Al2's p orbital along the axis of Vzz holds 1.07 electrons, and the two across it 0.82 each on average; Al3's p orbital along the axis of Vzz holds 0.98 electrons, and the two across it 0.86 each on average. These counts move charge from anions to cations, so they compare only between sites with like neighbours, and to about 0.03 electron. In our tests such counts followed large changes of a gradient, but not always those of about 10%.", "At Ca, Zn1, Zn2 and Ga, a coarser mesh of k-points may change the gradient by up to a quarter, or by 0.04 × 10²¹ V/m² where it is small."]}, "run_times": {"this_property": ["r²SCAN single point with electric field gradients (10 atoms, 1,960 k-points): 23 s on 16 vCPUs (Intel Xeon).", "r²SCAN single point with electric field gradients (10 atoms, 968 k-points): 76 s on 4 vCPUs (Intel Xeon).", "r²SCAN single point (10 atoms, 432 k-points): 16 s on 4 vCPUs (AMD EPYC).", "Together these used 12 vCPU-minutes."]}}